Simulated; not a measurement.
{"formula": "Ca2PdO4", "space_group": "Pbam", "property": "point defect", "of": {"defect": "interstitial O"}, "method": {"name": "DD-RSH-CAM supercell at one k-point, with the atoms held where r²SCAN left them after a search in PBEsol, and corrected for its size", "program": "VASP 6.6.1, with our DFT code for the band gap and the permittivities, and pydefect 0.10.1 for the correction"}, "notes": ["Charges from 0 to −2 were calculated, in a supercell of 84 atoms whose images lie 11.0 Å apart. There, at one mean-value k-point, away from Γ, VASP relaxed ten defect structures with PBEsol, and then, with r²SCAN, the best at each charge that the defect held. A relaxation stops, often at its first step in the second functional, once it is predicted to gain under 4 meV more in the first or 8 meV in the second, and that gain is counted. One that runs out of steps may have up to 50 meV left. The size correction (after Kumagai and Oba) uses a static permittivity of 11.3 to 13.7 by axis.", "VASP then ran DD-RSH-CAM on four of the defect's structures and on the perfect cell, with the atoms held. Those are the states that were stable in r²SCAN or might become so, and the hybrid hasn't tested any other charge. The valence-band top is the perfect cell's highest level, moved by r²SCAN's step from its k-point to the true top, and the gap of 3.5 eV is DD-RSH-CAM's by our DFT code. DD-RSH-CAM's share of exact exchange falls from 100% at short range to 18% at long range, which is the inverse of the crystal's electronic permittivity, and is half way between at 0.3 Å. Where a band edge is made of d levels whose shell isn't full, DD-RSH-CAM's gap can be far too wide: by 1 to 3 eV in the monoxides from MnO to NiO (Liu et al., 2020, J. Phys.: Condens. Matter 32, 015502). In our tests it is 0.7 eV too wide in TiO₂, whose shell is empty, and in LiCoO₂, whose cobalt has no moment, it is 6.5 eV where HSE06 gives 4.2.", "Each charge's spin was chosen at a k-point that splits degenerate levels, and in PBEsol unless another came close there, so a higher one may be the true one. Only its likeliest places were calculated, so a lower one may have been missed. Only the nearest neighbours are listed, so longer bonds may be left out."], "caution": "Some of these results are doubtful; see the notes after them.", "values": {"host_band_gap_eV": 3.52, "stable_charges": [0, -1], "further_charges_may_be_stable": true, "transition_levels": [{"charges": "0/-1", "above_valence_band_eV": 2.76, "below_conduction_band_eV": 0.76}]}, "structure": {"cell": {"a": 5.756, "b": 9.422, "c": 3.204}, "sites": [["Ca", "4g", 0.0825, 0.3151, 0], ["Pd", "2b", 0, 0, 0.5], ["O", "4g", 0.213, 0.0488, 0], ["O", "4h", 0.1334, 0.8029, 0.5]], "relaxed_in": "r²SCAN", "starting_structure": "a calculated one from the Open Quantum Materials Database"}, "ground_state": {"method": "r²SCAN", "program": "our DFT code", "energy_above_hull_meV_per_atom": 0, "magnetic_order": "none"}, "notes_on_the_results": {"notes": ["The study in r²SCAN has these doubts. At a charge of −2, but for the move of the conduction-band bottom to HSE06's, electrons are bound hardly more deeply than in the perfect crystal, if at all, and may lie on the host. So that charge isn't counted. Whether a charge more negative than −1 is stable isn't known, since that turns on an energy that this method can't give. The hybrid ran only on its structures, so a level beside a charge of −2 isn't settled here either.", "As the Fermi level rises through the gap, the defect's charge goes from 0 to −1. (0/−1) lies 2.76 eV above the valence-band top and 0.76 eV below the conduction-band bottom. No positive state was found to be stable in the gap.", "Counting from the valence-band top, the study from r²SCAN's energies, in HSE06's gap of 2.4 eV, has (0/−1) at 1.84 eV; (−1/−2) at 2.25 eV. That puts (0/−1) 0.60 eV and (−1/−2) 0.19 eV below HSE06's conduction-band bottom. Not all of that study's levels are settled.", "At a charge of −1, with one unpaired electron and 79% of the atoms' spin on one O, it has 4 Ca at 2.29 Å and 4 O at 2.49 Å. At a charge of 0, it has 1 O at 1.45 Å, and one O atom has moved 0.9 Å away from it.", "At a charge of 0, DD-RSH-CAM leaves a force of 1.6 eV/Å, net of any in the perfect cell, on an atom, so that state might gain up to some tenths of an eV by relaxing.", "This method has missed carriers that trap themselves on low-spin Co in its oxides, so it may miss one on Pd here, and a level near a band edge may in truth be deeper. No run was made at a positive charge, since the search stops where PBEsol shows no level of the defect's own for more holes, so such a state isn't ruled out.", "The remaining notes are on the crystal's structure and ground state.", "In our tests on compounds of Rh, Ir, Pd, Pt or Au with oxygen or a halogen, so narrow a gap in r²SCAN was typically 45 to 65% narrower than HSE06's, which may itself be too wide."], "on_the_method": {"known_error": "This sort of defect wasn't checked systematically, but donors' levels deeper than 0.1 eV were 0.4 eV from measured ones on average, and anion vacancies' 0.2 eV."}}, "run_times": {"this_property": ["Our DFT code, r²SCAN DFPT permittivity and Born charges with their ground state (14 atoms, 120 k-points, further k-points of its own for the field's response): 25 s on 16 vCPUs (AMD EPYC).", "Our DFT code, RPA@r²SCAN dielectric matrix at one q-point with its ground state (14 atoms, 4 k-points, 725 empty bands, 150 eV screening cutoff): 11 s on 16 vCPUs (AMD EPYC).", "Our DFT code, DD-RSH-CAM single point (14 atoms, 135 k-points): 67 s on 16 vCPUs (AMD EPYC).", "Our DFT code, DD-RSH-CAM's screened stand-in single point with band energies (14 atoms, 135 k-points, bands at 3 k-points): 96 s on 16 vCPUs (AMD EPYC).", "Our DFT code, r²SCAN single point (14 atoms, 60 k-points): 8 s on 4 vCPUs (AMD EPYC).", "Our DFT code, HSE06 single point with band energies (14 atoms, 135 k-points, bands at 3 k-points): 88 s on 16 vCPUs (AMD EPYC).", "Our DFT code, r²SCAN single point with band energies (14 atoms, 135 k-points, bands at 4 k-points): 10 s on 4 vCPUs (AMD EPYC).", "Our DFT code, r²SCAN DFPT Γ-point phonons, permittivity and Born charges with their ground state (14 atoms, 120 k-points, further k-points of its own for the field's response): 54 s on 16 vCPUs (AMD EPYC).", "pydefect, finite-size charge corrections, 16 runs: 2 to 3 s each on 4 vCPUs, summing to 37 s.", "Its runs, timed or not, include those on the perfect crystal, and the semilocal search for the defect's structures."]}}